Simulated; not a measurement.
{"formula": "ScSe3", "space_group": "Cmcm", "property": "orbital make-up of the electronic states", "method": {"name": "r²SCAN+rVV10, with Löwdin's projections of the states", "program": "our DFT code", "known_error": "In our tests on 61 crystals, our DFT code and VASP agreed within 0.05 eV on a centre and 1 point on a share nine times in ten, but another choice of orbitals often changes a share by 10 to 60% of itself, and typically moves a centre by 0.1 eV, or by 0.3 for an early metal's d and 0.7 for a metal's p."}, "notes": ["Our DFT code projects the states on free atoms' orbitals, made orthogonal by Löwdin's method, and our own script averages over energy, so counts and shares are approximate.", "A shell's centre is the mean energy of the middle 80% of its filled states, over all its element's atoms, and its marks are the means around their 10% and 90% points. Its count includes its share of the bonds, so a formally empty shell has one too.", "Energies are from the Fermi level, and states are counted down to −17 eV. A shell may have gaps between its marks, so its centre is a mean and needn't be a level. Weight in a distant band can pull a mark far out, and the centre too.", "Densities of states are of both spins, and are converged to about 5%, except beside narrow peaks and in dips. Those at the Fermi level are averaged over about 0.1 eV, so beside a steep edge they take in its tail.", "The rest of the states lies in shells that aren't named, such as most elements' outer s, or in no orbital, as between the atoms. Most metals' empty p shells aren't projected on, so their neighbours' counts and shares take in part of that weight.", "The d shell of Sc is wide enough to take in part of the neighbours' states, so its weight in the filled states and at the Fermi level can be too high.", "These states are calculated without spin–orbit coupling, which would split Se 4p."], "structure": {"cell": {"a": 3.785, "b": 23.4, "c": 3.805}, "sites": [["Sc", "4c", 0, 0.1722, 0.25], ["Se", "4c", 0, 0.2931, 0.25], ["Se", "4c", 0, 0.5753, 0.25], ["Se", "4c", 0, 0.9247, 0.25]], "relaxed_in": "r²SCAN+rVV10", "starting_structure": "a calculated one from the Alexandria database"}, "values": {"filled_shells": {"Sc 3d": {"electrons_per_atom": 1.7, "centre_eV": -2.69, "lower_mark_eV": null, "upper_mark_eV": -1.0}, "Se 4p": {"electrons_per_atom": 4.3, "centre_eV": -3.29, "lower_mark_eV": -6.5, "upper_mark_eV": -1.0}}, "states_at_the_fermi_level_per_eV_per_atom": 0.16, "mean_states_per_eV_per_atom_in_ranges_from_the_fermi_level": {"−1.5 to 0 eV": 0.46, "−0.3 to 0 eV": 0.17, "0 to 0.3 eV": 0.16, "0 to 1.5 eV": 0.16}, "shares_at_the_fermi_level_percent": {"Se 4p": 85, "Sc 3d": 5, "the rest": 10}, "states_at_the_fermi_level_per_eV_per_atom_of_its_element": {"Sc 3d": 0.03, "Se 4p": 0.18}}, "ground_state": {"method": "r²SCAN+rVV10", "program": "our DFT code", "energy_above_hull_meV_per_atom": 84, "magnetic_order": "none"}, "notes_on_the_results": {"notes": ["Part of Sc 3d lies far down, among the s bands, which pull its lower mark down to −9.1 eV, so that isn't given as a value.", "Within 1.5 eV of the Fermi level the density of states, per eV and atom and averaged over about 0.1 eV, is highest (0.72) at the lower end of that range. Within 1.5 eV of the Fermi level it is lowest (0.15) at +0.55 eV."]}, "run_times": {"this_property": ["Our DFT code, r²SCAN+rVV10 single point with density of states (8 atoms, 900 k-points, 5,508-point k-mesh for the density of states): 43 s on 16 vCPUs (AMD EPYC)."]}}